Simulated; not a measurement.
{"formula": "MgTe", "space_group": "P6_3mc", "property": "phonon-limited carrier mobility", "of": {"carriers": "electrons"}, "method": {"name": "Iterated Boltzmann equation with all phonons and electron–phonon matrix elements in PBEsol at the structure given, dipoles and quadrupoles included, on bands that our own script fitted to HSE06's, with spin–orbit coupling in the bands but not in the permittivities", "program": "ABINIT 10.8.3, and our DFT code for HSE06's bands", "known_error": "It leaves out defects, dopants and two-phonon scattering, and in our tests on ten mobilities it gave 0.7 to 3.2 times the measured value, and typically 1.7 times."}, "notes": ["The conductivity mass is the harmonic mean over three axes.", "Values without an axis are means over directions.", "The acoustic phonons' share is that of the resistivity's mean over directions, on the coarser mesh of wavevectors.", "The remaining notes are on the crystal's structure and ground state.", "The gap in r²SCAN+rVV10 is typically 20 to 30% too narrow, by our tests.", "With spin–orbit coupling a gap in r²SCAN+rVV10 is usually too narrow, so it needn't be nearer the real one than the gap without."], "values": {"drift_mobility_300K_cm2_per_V_s": 410, "drift_mobility_by_axis_300K_cm2_per_V_s": {"a": 400, "c": 420}, "weighted_mobility_300K_cm2_per_V_s": 32, "diffusion_coefficient_300K_cm2_per_s": 11, "momentum_relaxation_time_300K_fs": 44, "acoustic_branches_share_of_resistance_to_nearest_5_percent": 10, "conductivity_mass_300K_in_electron_masses": 0.19, "conductivity_mass_by_axis_300K_in_electron_masses": {"a": 0.2, "c": 0.18}, "density_of_states_mass_of_all_valleys_300K_in_electron_masses": 0.18, "effective_density_of_states_300K_1e19_per_cm3": 0.2, "modelled_seebeck_coefficient_at_1e18_per_cm3_300K_microvolt_per_K": -240, "modelled_highest_power_factor_300K_microwatt_per_cm_K2": 4.2, "electronic_permittivity": 5.0, "static_permittivity": 7.4, "highest_phonon_energy_meV": 36}, "structure": {"cell": {"a": 4.559, "c": 7.426}, "sites": [["Mg", "2b", "1/3", "2/3", 0], ["Te", "2b", "1/3", "2/3", 0.3762]], "relaxed_in": "r²SCAN+rVV10", "starting_structure": "a measured one from the Crystallography Open Database"}, "ground_state": {"method": "r²SCAN+rVV10", "program": "our DFT code", "energy_above_hull_meV_per_atom": 0, "magnetic_order": "none"}, "notes_on_the_results": {"notes": ["The electrons lie in one valley at Γ. The band's next minimum is 0.45 eV further from the gap, in six valleys near k = (0.5, 0, 0.34) in the cell's reciprocal vectors. The valleys' places and number are PBEsol's.", "The permittivities are PBEsol's, with its gap widened by 0.97 eV, as much as HSE06 widens it between PBEsol's edges. 1/ε∞ − 1/ε₀, together with the polar phonons' energy, sets how strongly those of long wavelength scatter. At shorter wavelengths the scattering keeps more of PBEsol's own screening.", "The Seebeck coefficient and the power factor are from a model with these carriers alone, in which the conductivity is a power of the energy, fitted to the Boltzmann equation's solution. The power factor is the highest within the doping that the model covers, at about 3 × 10¹⁸ per cm³. The model leaves out scattering by dopants, screening by their carriers, and phonon drag. In our tests on 19 samples of seven crystals, within the doping that it covers, it gave 0.3 to 1.4 times the measured Seebeck coefficients, and typically 0.8 times. It gave 1.2 to 6 times four measured power factors. Whether a crystal with so wide a gap can be doped that far isn't calculated.", "With PBEsol's own bands (conductivity mass 0.18 mₑ) and electronic permittivity (5.7), the mobility would be about 1.4 times as high. With a third as many wavevectors for the carriers, the mobility is 5% higher. That is for the mean. The coarser mesh gives 430 in every direction."]}, "run_times": {"this_property": ["ABINIT, PBEsol search for band valleys with its ground state (4 atoms, bands with spin–orbit coupling): 6.0 min on 32 vCPUs (AMD EPYC).", "ABINIT, PBEsol DFPT electron–phonon coupling with its ground state and iterative Boltzmann mobilities (4 atoms, 48-point q-mesh, k-meshes up to 96×96×52 near the band edge, bands with spin–orbit coupling): 25 min on 60 vCPUs (AMD EPYC)."]}}